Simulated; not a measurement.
{"formula": "CdZnTe2", "space_group": "I-42d", "property": "point defect", "of": {"defect": "Li on Zn's site"}, "method": {"name": "HSE06 supercell at one k-point, with the atoms held where r²SCAN+rVV10 left them after a search in PBEsol, and corrected for its size", "program": "VASP 6.6.1, with our DFT code for the band gap and the permittivities, and pydefect 0.10.1 for the correction", "known_error": "Only two deep acceptors' levels were checked, which were 0.06 and 0.13 eV deeper than measured."}, "notes": ["Charges from +1 to −1 were calculated, in a supercell of 48 atoms whose images lie 11.8 Å apart. There, at one mean-value k-point, away from Γ, VASP relaxed seven defect structures with PBEsol, and then, with r²SCAN+rVV10, the best at each charge that the defect held. A relaxation stops, often at its first step in the second functional, once it is predicted to gain under 4 meV more in the first or 8 meV in the second, and that gain is counted. One that runs out of steps may have up to 50 meV left. The size correction (after Kumagai and Oba) uses a static permittivity of 10.4 to 10.6 by axis.", "Only the nearest neighbours are listed, so longer bonds may be left out.", "A shallow level's depth isn't the hybrid's own, since the model takes its mass and permittivity from the study in r²SCAN.", "The remaining notes are on the crystal's structure and ground state.", "Only estimates put some other structures of this formula higher, so one may still be lower. They rest partly on a stored DFT result in VASP's r²SCAN+rVV10, shifted by a fit to the scale of our DFT code's r²SCAN+rVV10, and partly on a structure that a learned potential relaxed, and DFT didn't.", "The gap in r²SCAN+rVV10 is typically 20 to 30% too narrow, by our tests.", "With spin–orbit coupling a gap in r²SCAN+rVV10 is usually too narrow, so it needn't be nearer the real one than the gap without."], "caution": "Some of these results are doubtful; see the notes after them.", "values": {"host_band_gap_eV": 1.88, "stable_charges": [0, -1], "transition_levels": [{"charges": "0/-1", "above_valence_band_eV": 0.05, "below_conduction_band_eV": 1.83, "kind": "shallow acceptor"}]}, "structure": {"cell": {"a": 6.321, "c": 12.476}, "sites": [["Cd", "4a", 0, 0, 0], ["Zn", "4b", 0, 0, 0.5], ["Te", "8d", 0.2745, 0.25, 0.125]], "relaxed_in": "r²SCAN+rVV10", "starting_structure": "a calculated one from the Materials Project"}, "ground_state": {"method": "r²SCAN+rVV10", "program": "our DFT code", "energy_above_hull_meV_per_atom": 4, "magnetic_order": "none"}, "notes_on_the_results": {"notes": ["VASP then ran HSE06 on three of the defect's structures and on the perfect cell, with the atoms held. Those are the states that were stable in r²SCAN or might become so, and the hybrid hasn't tested any other charge. The valence-band top is the perfect cell's highest level, moved by r²SCAN's step from its k-point to the true top, and the gap of 1.9 eV is HSE06's by our DFT code. These values leave out spin–orbit coupling, which narrows the ground state's gap by 0.26 eV.", "As the Fermi level rises through the gap, the defect's charge goes from 0 to −1. (0/−1) is shallow: no deeper state of its hole was found, and a hydrogen-like model with a calculated band mass of 0.43 free-electron masses binds it by roughly 0.053 eV. No positive state was found to be stable in the gap (though the crossing (+1/−1) lies only 0.09 eV inside the valence band).", "Counting from the valence-band top, the study from r²SCAN+rVV10's energies, in the same gap, has (0/−1) shallow, about 0.053 eV from the valence-band top by a hydrogen-like model.", "At a charge of −1, it has 4 Te at 2.67 Å, where Zn had 4 Te at 2.64 Å.", "In HSE06 some of the charge is in a band at a charge of 0, so that state is left out.", "These further numbers aren't settled. A state at a charge of 0 isn't counted, since some of the charge is in a band. If it is counted, then by HSE06's own states, at +1, 0 and −1, (0/−1) lies 0.15 eV above the valence-band top. The energy of so spread a hole depends on the cell. At its one k-point, the perfect crystal's highest filled level lies 0.14 eV below the valence-band top, and the hole gains up to 0.09 eV by exchange with itself."]}, "run_times": {"this_property": ["Our DFT code, r²SCAN single point, 2 runs (8 atoms): 7 s (36 k-points) and 10 s (147 k-points) on 4 vCPUs (AMD EPYC).", "Our DFT code, r²SCAN single point with band energies, 3 runs (8 atoms): from 8 s (36 k-points, bands at 3 k-points) to 14 s (36 k-points, bands at 39 k-points) on 4 vCPUs, summing to 34 s.", "Our DFT code, HSE06 single point (8 atoms, 75 k-points): 38 s on 16 vCPUs (AMD EPYC).", "Our DFT code, r²SCAN DFPT Γ-point phonons, permittivity and Born charges with their ground state (8 atoms, 5×5×5 k-mesh, 7×7×7 k-mesh for the density and further k-points of its own for the field's response): 1.8 min on 16 vCPUs (AMD EPYC).", "pydefect, finite-size charge corrections, 8 runs: 2 to 3 s each on 4 vCPUs, summing to 18 s.", "Its runs, timed or not, include those on the perfect crystal, and the semilocal search for the defect's structures."]}}